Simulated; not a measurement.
{"formula": "Li4CrW2SbO12", "space_group": "P1", "property": "orbital make-up of the electronic states", "method": {"name": "r²SCAN+U (U = 1 eV on Cr and 3 eV on W), with Löwdin's projections of the states", "program": "our DFT code", "known_error": "In our tests on eleven compounds of Cr to Ni, VASP's U, which acts on other orbitals than our DFT code's, gave the d states 1 to 9 points more of the valence edge, in one made the lowest empty state another band's, and moved the d states' centre up by up to 0.4 eV and the anion's p down by up to 0.6 in the five where those were compared, while another choice of orbitals often changes a share by 10 to 60% of itself."}, "notes": ["Our DFT code projects the states on free atoms' orbitals, made orthogonal by Löwdin's method, and our own script averages over energy, so counts and shares are approximate.", "A shell's centre is the mean energy of the middle 80% of its filled states, over all its element's atoms, and its marks are the means around their 10% and 90% points. Its count includes its share of the bonds, so a formally empty shell has one too.", "What a shell has below the lowest energy that is counted, as in the 2s bands of N, O and F, is left out, so its count can be short.", "Energies are from the valence-band top, and states are counted down to −12 eV, or −17 for Sb 5s. A shell may have gaps between its marks, so its centre is a mean and needn't be a level. Weight in a distant band can pull a mark far out, and the centre too.", "The U lowers the filled states of the shell that it acts on and raises the empty ones, so these figures depend on its size.", "The shares of the highest filled and the lowest empty state are means over any states that are degenerate with them. Those within 0.3 eV can differ, since a flatter band nearby can outweigh that state.", "The rest of the states lies in shells that aren't named, such as most elements' outer s, or in no orbital, as between the atoms. Most metals' empty p shells aren't projected on, so their neighbours' counts and shares take in part of that weight.", "These states are calculated without spin–orbit coupling, which would split Sb 5p and W 5d.", "The remaining notes are on the crystal's structure and ground state.", "In our tests on oxides, the gap in r²SCAN with a U missed measured ones by 0.5 eV on average, and was about as often too wide as too narrow.", "r²SCAN+U can choose the wrong magnetic order, or give one to a crystal that really has none."], "values": {"filled_shells": {"Cr 3d": {"electrons_per_atom": 4.0, "centre_eV": -2.25, "lower_mark_eV": -5.5, "upper_mark_eV": -0.2}, "W 5d": {"electrons_per_atom": 3.0, "centre_eV": -5.25, "lower_mark_eV": -6.8, "upper_mark_eV": -3.0}, "Sb 5s": {"electrons_per_atom": 0.6, "centre_eV": -9.56, "lower_mark_eV": -9.9, "upper_mark_eV": -6.8}, "Sb 5p": {"electrons_per_atom": 1.0, "centre_eV": -6.3, "lower_mark_eV": -7.3, "upper_mark_eV": -3.4}, "O 2p": {"electrons_per_atom": 5.0, "centre_eV": -3.42, "lower_mark_eV": -6.2, "upper_mark_eV": -1.6}}, "shares_within_0.3_eV_of_the_valence_band_top_percent": {"Cr 3d": 52, "O 2p": 42, "W 5d": 2, "the rest": 3}, "shares_within_0.3_eV_of_the_conduction_band_bottom_percent": {"W 5d": 47, "O 2p": 25, "Sb 5s": 16, "Cr 3d": 2, "Sb 5p": 1, "the rest": 9}, "shares_of_the_highest_filled_state_percent": {"Cr 3d": 49, "O 2p": 47, "W 5d": 1, "the rest": 3}, "shares_of_the_lowest_empty_state_percent": {"W 5d": 45, "O 2p": 24, "Sb 5s": 19, "Cr 3d": 2, "the rest": 10}}, "structure": {"cell": {"a": 5.067, "b": 5.359, "c": 7.37, "alpha": 85.74, "beta": 89.96, "gamma": 89.98}, "sites": [["Li", "1a", 0, 0, 0], ["Li", "1a", 0.0068, 0.992, 0.4687], ["Li", "1a", 0.5011, 0.6459, 0.0646], ["Li", "1a", 0.5093, 0.5285, 0.4727], ["Cr", "1a", 0.0025, 0.5789, 0.2711], ["W", "1a", 0.0094, 0.5731, 0.771], ["W", "1a", 0.5002, 0.0898, 0.2673], ["Sb", "1a", 0.5069, 0.0804, 0.7657], ["O", "1a", 0.1219, 0.5931, 0.0133], ["O", "1a", 0.1871, 0.896, 0.7067], ["O", "1a", 0.2016, 0.2686, 0.3329], ["O", "1a", 0.3133, 0.7836, 0.3271], ["O", "1a", 0.3216, 0.4026, 0.7048], ["O", "1a", 0.3767, 0.0784, 0.0183], ["O", "1a", 0.6382, 0.0912, 0.5178], ["O", "1a", 0.6821, 0.3922, 0.2177], ["O", "1a", 0.703, 0.7744, 0.8433], ["O", "1a", 0.8035, 0.8953, 0.2164], ["O", "1a", 0.8239, 0.2723, 0.8377], ["O", "1a", 0.8861, 0.5926, 0.5313]], "relaxed_in": "r²SCAN+U (U = 1 eV on Cr and 3 eV on W)", "starting_structure": "a calculated one from the Alexandria database"}, "ground_state": {"method": "r²SCAN+U", "program": "our DFT code", "energy_above_hull_meV_per_atom": 44, "magnetic_order": "antiferromagnetic"}, "run_times": {"this_property": ["Our DFT code, r²SCAN+U single point with density of states (40 atoms, 45 k-points, 539-point k-mesh for the density of states, spin-polarised): 24 min on 16 vCPUs (Intel Xeon)."]}}